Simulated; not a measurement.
{"formula": "Cu7Ag", "space_group": "Cmmm", "property": "surface energy and work function", "of": {"face": "(1 1 0)", "termination": "half a plane of Ag, with Cu at 0.60 Å beneath it as cut"}, "method": {"name": "r²SCAN on a slab", "program": "dft", "known_error": "In our r²SCAN tests, work functions were 0.2 eV too low on average and up to 0.7 (37 faces of 16 crystals), and five elements' mean surface energies within 21% of measurement; compounds' are untested."}, "notes": ["The surface stress is rough: in our test on one face of a metal, it went from 0.8 to 1.9 N/m with the mesh and the thickness.", "The cut leaves half of one plane on each side, and a face that ends in a whole plane can have very different values.", "The cut breaks 38.0 Cu–Cu (2.49 to 2.68 Å) and 28.5 Cu–Ag (2.59 to 2.64 Å) bonds per nm², for the two new faces together.", "The slab is bare and stoichiometric. A learned potential (PET-OMat) chose its cut and starting positions, from which r²SCAN relaxed it. A reconstruction may have been missed, and no other thickness was tried."], "structure": {"cell": {"a": 5.189, "b": 10.359, "c": 3.631}, "sites": [["Cu", "2a", 0, 0, 0], ["Cu", "4i", 0, 0.2456, 0], ["Cu", "8q", 0.2419, 0.1298, 0.5], ["Ag", "2b", 0.5, 0, 0]], "relaxed_in": "r²SCAN", "starting_structure": "a calculated one from the Open Quantum Materials Database", "slab": {"atoms": 48, "thickness_A": 13.9, "surface_cell": {"a": 3.63, "b": 11.59, "gamma": 90.0}}}, "values": {"surface_energy_J_per_m2": 1.59, "work_function_eV": 4.2, "tensile_surface_stress_averaged_over_directions_N_per_m": 1.8, "outer_atoms_move_out_from_slab_middle_A": {"Ag": 0.04}}, "ground_state": {"method": "r²SCAN", "program": "dft", "energy_above_hull_meV_per_atom": 57, "magnetic_order": "none"}, "notes_on_the_results": {"notes": ["Another cut of this face gives 1.59 J/m², as the mean of its two sides.", "The remaining notes are on the crystal's structure and ground state.", "Another structure of this formula, one from OQMD in space group Pmmm, lies 6 meV per atom below the crystal."]}, "run_times": {"this_property": ["The learned potential PET-OMat, first guess at the structure, which DFT may not use (8 atoms): 11 s on 4 vCPUs (Intel Xeon).", "The learned potential PET-OMat, screening and relaxations of candidate slabs, 3 runs (at most 112 atoms): from 45 s (1 face) to 2.8 min (13 faces) on 16 vCPUs (AMD EPYC), summing to 4.4 min.", "r²SCAN relaxation in a fixed cell, 5 runs (cell with vacuum): from 31 s (24 atoms, 70 k-points, 3 steps) to 88 s (48 atoms, 40 k-points, 4 steps) on 16 vCPUs (AMD EPYC), summing to 4.0 min.", "r²SCAN single point, 10 runs: from 20 s (8 atoms, 1,984 k-points) to 77 s (48 atoms, 75 k-points, cell with vacuum) on 16 vCPUs (AMD EPYC), summing to 7.5 min.", "Together these used 4.3 vCPU-hours.", "These runs were for 5 cuts of its faces together."]}}